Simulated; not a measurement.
{"film": "amorphous In–Ga–Zn oxide (In:Ga:Zn = 2:3:1)", "defect": "one N in place of an O", "series": "N atoms in place of O in amorphous In–Ga–Zn oxide (In:Ga:Zn = 2:3:1), from site to site", "method": "Plane-wave PAW DFT in our DFT code, at the one k-point (¼, ¼, ¼) and at the film's own fixed lattice. r²SCAN found the structures, with the middle of a smooth cutoff at 330 eV in the searches and then at 540 eV. HSE06, DD-PBE0 and HISS are single points at those structures, at 510 eV. DD-PBE0 has 1/ε∞ = 0.282 of exact exchange, by the film's calculated ε∞, and HISS is a double range-separated hybrid. An even number of electrons was relaxed without spin, and then tested for a lower magnetic state in r²SCAN, but not in the hybrids. \"HSE06, relaxed\" is no single point, but has each structure converged again in HSE06. At each charge DFT relaxed starting structures about the site. Where a first round of those gave a form of the wanted sort, with an even number of electrons, a learned potential proposed more. The lowest form of that sort was taken, which needn't be the lowest in the cell. Where hops were searched, it then settled, step by step, into any lower minimum that it reaches with its charge kept, either over less than 0.2 eV or, if that minimum is no hop away, by a way no higher than its lowest hop. The film wasn't annealed about it. At −1 it's the ion N³⁻ at the chosen O's site, or within 2.5 Å of it. At 0 that N has one hole, and at +1 it's bonded to a neighbouring O, wherever the two then lie. A lone N with two holes, or one that is bonded to several O, wasn't searched. A single hole counts as trapped if two atoms have at least 0.45 of its spin in r²SCAN, by Hirshfeld's moments. r²SCAN tends to spread a hole, and to distort the film too little about it. It may find none where a hybrid would, and the hybrids' single points may bind one too weakly. That, or a missed form, would make the correlation energy U too low. A formation energy has the Fermi level at the same method's conduction edge, counts N from ½N₂ and O from ½O₂ at rest, and has Kumagai and Oba's correction for a charge's images. A level (q/q′) is the Fermi level at which those charges' lowest forms tie. Unless they say otherwise, levels are counted from the same method's conduction edge in the perfect cell, with its atoms at rest, so a positive one is in the band. The valence edge is that cell's highest filled level, and a level under it means that the holes would rather be in the band. Two charges' forms may lie at different places, and what is calculated from both then includes the energy of that move. The edges are from a 2×2×2 mesh through Γ. Electrons that spread over more than a quarter of the atoms are the band's, and give no value. Atoms' charges and spins, lengths and harmonic wavenumbers are r²SCAN's, the last with all but the defect's own atoms held. A free energy adds the ideal gases, those atoms' modes and an O₂'s spin states, less the chosen O's three modes for each O of the film that those atoms include or replace, and no other change in the film's vibrations or edges. To see whether the glass itself had relaxed, each of r²SCAN's forms was undone and relaxed, which can miss a gain. A form one hop away wasn't, and may include one. It's the end of a hop that was recorded, and others may end lower. In, Ga and Zn count as bonded to O, F or N within 2.65, 2.35 and 2.5 Å, and to Cl within 0.35 more. Two anions are bonded within 2.1 Å, or 2.3 with Cl. A metal's count of O leaves out an added O₂. Its bond to O is broken or made if it passes that length by 0.15 Å on both sides. Coordinates are in Å from the middle of the defect's anions, or from the O that has most of a lone hole, as are a form's distances to the chosen site and to other forms. The film's change leaves out any atom that is added or taken out, with its bonds.", "film's_making": "The film is modelled by 8 cubic, periodic and stoichiometric cells of 174 atoms, with no surface and no hydrogen of their own. A learned potential cooled each from a melt, at 10 K/ps from 1,900 to 700 K, at no pressure. r²SCAN relaxed the cells to zero pressure, though a cube keeps a shear stress of about 1 GPa, and aged them: it put a vacancy (neutral, and +2) or a proton at each O, or a hydride beside each metal atom, relaxed, undid that and relaxed again, and kept any form that was over 0.04 eV lower with no O–O or metal–metal bond. A wider search can still find lower ones. A sputtered or ALD film isn't made so, and its structure may differ.", "known_errors": "At 30 sites of ten such defects in three compositions, r²SCAN's search was repeated with up to twice the starts and other random shakes. Of their 55 forms, 51 kept their energy within 0.05 eV. The other four differed by 0.3 to 0.5 eV (20 to 35% of r²SCAN's mean gap), two each way, so a search can miss a lower form. In cells four times as large, relaxed again in r²SCAN at the lower cutoff and with no new search, 55 formation energies moved by 0.13 eV, and 39 levels by 0.12 (root mean squares; both about 9% of that gap). Those of charged added O, of two holes and of two trapped electrons moved by up to 0.5. At the same structures, 16 r²SCAN levels differed in VASP by 0.04 eV, and 47 formation energies by 0.08 (root mean squares; 3 and 6% of that gap). From each method's conduction edge, 27 two-electron levels of added O, and of N, F or Cl in an O's place, lay on average 0.60 eV higher in r²SCAN than in the RPA with G₀W₀'s edge, and 0.42 higher in HSE06 (20 and 14% of G₀W₀'s gap). DD-PBE0's and HISS's differed from the RPA's by 2 and 4% of it (root mean squares).", "lab_check": "No energy or level of this defect in an amorphous film was compared with a measurement, so those and their trends with composition are unchecked. In crystals, the enthalpies of making Zn₃N₂, GaN and InN from their metals' oxides and N₂, with O₂ given off, were compared with measured ones, at 298 K and with r²SCAN's harmonic modes. HSE06's were 8% too low (0.39 eV for each N; a root mean square), which misses our bar of 0.2 eV, DD-PBE0's 8%, r²SCAN's 6% and HISS's 3%. HSE06's changes between metals were off by 22% of the measured changes, within our bar of 50%. In crystalline ZnO, the (0/−1) level's depth under the conduction edge was compared with a measured optical threshold. HSE06's was 45% too shallow (0.95 eV), which misses our bar of 0.3 eV, r²SCAN's 72%, DD-PBE0's 30% and HISS's 27%, though a threshold can overstate a level's depth. There HSE06 puts most of the neutral form's hole on N, as is observed. The level's change between oxides is unchecked. HSE06's gap of amorphous InGaZnO₄ is 21% under measured ones, and DD-PBE0's and HISS's are 8 to 9% over.", "cell": {"atoms": "In24 Ga36 Zn12 O102", "side_Å": 12.98, "film's_density_g/cm³": 5.81}, "site": "cell 7, site 124 (InGa2), an O that was chosen at random, apart from its cell's others", "that_O_in_the_perfect_film": {"its_metals_(and_how_many_O_each_has)": "Ga at 1.84 Å (4 O), Ga at 1.87 Å (5 O), In at 2.07 Å (5 O)", "Bader_charge_e": -1.32, "electron's_potential_energy_over_the_mean_at_O_eV": -0.47, "atoms_within_3.5_Å_of_it_xyz": "O 0.00 0.00 0.00; Ga -0.58 1.74 -0.02; Ga -0.16 -1.32 -1.31; In 0.82 -0.70 1.76; O 1.67 -2.10 -0.67; O 0.21 2.42 -1.57; O 0.68 -0.52 -2.77; O -2.41 1.77 -0.03; O -0.52 0.40 2.96; O -1.97 -0.86 -2.18; O -1.07 -2.85 -0.78; O -0.06 2.97 1.25; O 2.48 0.94 1.83; Ga 1.23 1.32 -2.68; O -0.35 -2.38 2.19; O 2.77 0.73 -1.77"}, "cell's_gap_eV": {"r²SCAN": 1.61, "HSE06": 2.69, "DD-PBE0": 3.7, "HISS": 3.66, "HSE06, relaxed": 2.75}, "calculated_static_permittivity_in_the_correction": 12.9, "charges": [{"charge": "+1", "starting_structures": "33", "it_is": "N bonded to an O", "bonds": ["O–N at 1.518 Å"], "its_anions": [{"atom": "O", "its_metals_(and_how_many_O_each_has)": "Ga at 1.84 Å (4 O), Ga at 2.01 Å (5 O)", "Bader_charge_e": -0.95}, {"atom": "N", "its_metals_(and_how_many_O_each_has)": "Ga at 1.87 Å (3 O), In at 2.10 Å (5 O)", "Bader_charge_e": -0.87}], "from_the_chosen_site_Å": 0.97, "film's_change": {"furthest_move": "O by 1.30 Å", "move_over_0.5_Å": "6 O, 1 Zn, 3 Ga and 1 In", "bonds_broken": "2 Ga–O and 2 Zn–O", "bonds_made": "3 In–O, 3 Ga–O and 2 Zn–O"}, "atoms_within_3.5_Å_xyz": "O 0.31 -0.09 -0.69; N -0.31 0.09 0.69; Ga -0.78 -1.50 -1.12; Ga -0.77 1.88 0.91; Ga 1.07 1.54 -1.59; In 0.64 -0.84 2.32; O -0.05 2.71 -0.64; O 1.91 -1.97 0.68; O 2.67 0.88 -0.82; Ga 2.85 -0.95 -0.50; O -2.50 -0.86 -1.54; O -1.45 -2.79 -0.09; O -2.61 1.90 1.05; O 0.11 -2.23 -2.59", "its_own_atoms'_wavenumbers_cm⁻¹": [816, 718, 642, 337, 301, 278], "highest_filled_Kohn–Sham_level,_where_it's_over_the_valence_edge_and_lies_at_the_defect,_from_the_conduction_edge_eV": {"r²SCAN": -1.08, "HSE06": -2.05, "DD-PBE0": -3.04, "HISS": -2.96, "HSE06, relaxed": -1.9}, "formation_energy_eV": {"r²SCAN": 6.08, "HSE06": 6.26, "DD-PBE0": 6.73, "HISS": 6.89, "HSE06, relaxed": 6.33}, "of_which_the_images'_correction_in_r²SCAN_eV": 0.09, "to_add_for_a_free_energy_eV": {"against": "1 bar of N₂ and 0.2 bar of O₂"}}, {"charge": "0", "starting_structures": "7, of which 1 shared their charge with a band, or had no bond to hold it", "its_anions": [{"atom": "N", "its_metals_(and_how_many_O_each_has)": "Ga at 1.89 Å (3 O), Ga at 1.92 Å (4 O), In at 2.09 Å (4 O)", "Bader_charge_e": -1.14, "spin": 0.8}], "atoms_with_at_least_0.1_of_the_hole's_spin": [{"atom": "N", "its_metals_(and_how_many_O_each_has)": "Ga at 1.89 Å (3 O), Ga at 1.92 Å (4 O), In at 2.09 Å (4 O)", "Bader_charge_e": -1.14, "spin": 0.8, "is_the_defect's_own_atom": true}], "from_the_chosen_site_Å": 0.03, "film's_change": {"furthest_move": "O by 0.16 Å"}, "atoms_within_3.5_Å_xyz": "N 0.00 0.00 0.00; Ga -0.56 1.80 -0.03; Ga -0.14 -1.34 -1.36; In 0.83 -0.70 1.79; O 1.70 -2.11 -0.73; O 0.24 2.46 -1.59; O 0.70 -0.50 -2.81; O -2.39 1.81 -0.03; O -0.52 0.41 2.98; O -1.95 -0.89 -2.25; O -1.04 -2.88 -0.84; O -0.35 -2.39 2.19; Ga 1.25 1.34 -2.70; O -0.04 3.03 1.23; O 2.52 0.97 1.84; O 2.78 0.74 -1.77", "formation_energy_eV": {"r²SCAN": 4.55, "HSE06": 4.59, "DD-PBE0": 4.59, "HISS": 4.63, "HSE06, relaxed": 4.59}}, {"charge": "−1", "starting_structures": "25", "it_is": "a nitride ion", "its_anions": [{"atom": "N", "its_metals_(and_how_many_O_each_has)": "Ga at 1.82 Å (3 O), Ga at 1.83 Å (3 O), In at 2.03 Å (4 O)", "Bader_charge_e": -1.62}], "from_the_chosen_site_Å": 0.28, "film's_change": {"furthest_move": "O by 0.83 Å", "move_over_0.5_Å": "2 O and 1 Zn", "bonds_broken": "1 In–O, 2 Ga–O and 1 Zn–O", "bonds_made": "1 Zn–O"}, "atoms_within_3.5_Å_xyz": "N 0.00 0.00 0.00; Ga -0.26 -1.43 -1.09; Ga -0.80 1.64 0.02; In 0.53 -0.67 1.84; O -0.13 -0.60 -2.78; O 1.43 -2.31 -0.89; O -0.08 2.41 -1.57; Ga 0.66 1.10 -2.65; O -2.64 1.72 -0.08; O -0.36 2.94 1.28; O 2.28 1.02 2.04; O -0.78 0.30 3.15; O 2.36 0.52 -2.21; O -1.39 -2.86 -0.91; Ga 2.72 -1.15 -1.53; O -0.61 -2.46 2.16", "its_own_atoms'_wavenumbers_cm⁻¹": [842, 695, 246], "highest_filled_Kohn–Sham_level,_where_it's_over_the_valence_edge_and_lies_at_the_defect,_from_the_conduction_edge_eV": {"r²SCAN": -0.95, "HSE06": -1.85, "DD-PBE0": -2.83, "HISS": -2.68, "HSE06, relaxed": -1.91}, "formation_energy_eV": {"r²SCAN": 3.9, "HSE06": 3.54, "DD-PBE0": 3.09, "HISS": 3.13, "HSE06, relaxed": 3.48}, "of_which_the_images'_correction_in_r²SCAN_eV": 0.12, "to_add_for_a_free_energy_eV": {"against": "1 bar of N₂ and 0.2 bar of O₂", "100 °C": -0.06}}], "between_the_charges'_forms_in_r²SCAN_Å": {"+1 and 0": 1.0, "+1 and −1": 1.0, "0 and −1": 0.3}, "levels_from_the_conduction_edge_eV": {"(+1/−1)": {"r²SCAN": -1.09, "HSE06": -1.36, "DD-PBE0": -1.82, "HISS": -1.88, "HSE06, relaxed": -1.42}, "(+1/0)": {"r²SCAN": -1.53, "HSE06": -1.67, "DD-PBE0": -2.14, "HISS": -2.26, "HSE06, relaxed": -1.73}, "(0/−1)": {"r²SCAN": -0.65, "HSE06": -1.05, "DD-PBE0": -1.49, "HISS": -1.5, "HSE06, relaxed": -1.12}}, "those_levels_over_the_valence_edge_eV": {"(+1/−1)": {"r²SCAN": 0.52, "HSE06": 1.33, "DD-PBE0": 1.88, "HISS": 1.77, "HSE06, relaxed": 1.32}, "(+1/0)": {"r²SCAN": 0.08, "HSE06": 1.02, "DD-PBE0": 1.56, "HISS": 1.4, "HSE06, relaxed": 1.02}, "(0/−1)": {"r²SCAN": 0.96, "HSE06": 1.64, "DD-PBE0": 2.21, "HISS": 2.15, "HSE06, relaxed": 1.63}}, "correlation_energy_U,_the_second_electron's_level_less_the_first's_eV": {"r²SCAN": 0.87, "HSE06": 0.62, "DD-PBE0": 0.65, "HISS": 0.76, "HSE06, relaxed": 0.61}, "stablest_of_these_charges_at_the_conduction_edge,_before_any_hop": {"r²SCAN": "−1", "HSE06": "−1", "DD-PBE0": "−1", "HISS": "−1", "HSE06, relaxed": "−1"}, "those_methods_agree_on_it": true, "formation_energy_of_this_site's_bare_vacancy,_before_any_settling_elsewhere,_by_charge_eV": {"+2": {"r²SCAN": 4.47, "HSE06": 4.82, "DD-PBE0": 5.76, "HISS": 6.15, "HSE06, relaxed": 4.94}, "0": {"r²SCAN": 3.38, "HSE06": 3.22, "DD-PBE0": 3.28, "HISS": 3.63, "HSE06, relaxed": 3.25}}, "energy_of_filling_it_from_½N₂,_with_electrons_at_the_conduction_edge_eV": {"from charge 0 to −1": {"r²SCAN": 0.51, "HSE06": 0.31, "DD-PBE0": -0.19, "HISS": -0.5, "HSE06, relaxed": 0.23}, "from charge +2 to −1": {"r²SCAN": -0.58, "HSE06": -1.28, "DD-PBE0": -2.67, "HISS": -3.03, "HSE06, relaxed": -1.47}}, "notes": ["HSE06's relaxation of the perfect film moved an atom by 0.5 Å, so its formation energies may include a change of the film's own."], "note_on_the_runs": "A run of rough relaxations has up to four, with the time of all and the steps of the longest.", "run_times": ["rough r²SCAN relaxations of a search, in our DFT code, 38 runs (174 atoms): 102 to 1,735 s each on 4 vCPUs (AMD EPYC, Intel Xeon).", "relaxations with a learned potential, and not DFT, 2 runs (174 atoms): 7 to 11 s each on one shared H100.", "r²SCAN relaxation and single point, in our DFT code, 4 runs (174 atoms): 226 to 887 s each on 8 vCPUs (AMD EPYC, Intel Xeon).", "single points in HSE06, DD-PBE0, HISS, with the search for lower states, in our DFT code, 3 runs (174 atoms): 41 to 87 s each on one H100.", "HSE06 relaxation and single point, in our DFT code, 3 runs (174 atoms): 24 to 44 s each on one H100.", "r²SCAN force constants by finite differences, in our DFT code, 3 runs (174 atoms): 198 to 1,186 s each on 8 vCPUs (AMD EPYC, Intel Xeon).", "the molecule N₂ in each method, with its modes, in our DFT code (2 atoms): 356 s on 8 vCPUs (Intel Xeon).", "the molecule O₂ in each method, in our DFT code (2 atoms): 42 s on one H200.", "rough r²SCAN relaxations of a search, in our DFT code (174 atoms): 10 s on one H200.", "r²SCAN relaxation and single point, in our DFT code (174 atoms): 14 s on one H200.", "single points in HSE06, DD-PBE0, HISS, with the search for lower states, in our DFT code (174 atoms): 54 s on one H200.", "HSE06 relaxation and single point, in our DFT code (174 atoms): 26 s on one H200.", "single points in r²SCAN, HSE06, DD-PBE0, HISS, with the search for lower states, in our DFT code (174 atoms): 125 s on one H200.", "single points in HSE06, with the search for lower states, in our DFT code (174 atoms): 35 s on one H200."]}